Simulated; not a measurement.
{"formula": "Sc4RhCu2Zn", "space_group": "R-3m", "property": "plasma frequency and Fermi velocity", "method": {"name": "r²SCAN", "program": "The DFT code and BoltzTraP2 26.3.1", "known_error": "In our tests on 28 metals, its plasma frequencies missed the measured ones by 13% in the median and were mostly too high, most of all in the magnets Fe and FeSn, at 1.7 and 2.6 times the measured."}, "notes": ["BoltzTraP2 interpolated the bands from 1030 irreducible k-points. The sums over the Fermi surface are at 300 K, without spin–orbit coupling. The plasma frequency is Drude's, unscreened. All electrons are taken to have one mean free path λ, which isn't calculated. Correlations that make electrons heavier are left out."], "structure": {"cell": {"a": 4.603, "c": 22.548}, "sites": [["Sc", "6c", 0, 0, 0.1218], ["Sc", "6c", 0, 0, 0.3724], ["Rh", "3a", 0, 0, 0], ["Cu", "6c", 0, 0, 0.2471], ["Zn", "3b", 0, 0, 0.5]], "relaxed_in": "r²SCAN", "starting_structure": "a calculated one from the Alexandria database"}, "values": {"plasma_frequency_eV": 4.45, "rms_fermi_velocity_1e5_m_per_s": 4.61, "resistivity_times_mean_free_path_1e-16_ohm_m2": 12.0, "lowest_plasma_frequency_eV": 4.15, "highest_plasma_frequency_eV": 4.59, "resistivity_times_mean_free_path_along_best_axis_1e-16_ohm_m2": 11.3, "resistivity_times_mean_free_path_along_worst_axis_1e-16_ohm_m2": 13.7}, "ground_state": {"method": "r²SCAN", "program": "dft", "energy_above_hull_meV_per_atom": 2, "magnetic_order": "none"}, "notes_on_the_results": {"notes": ["The plasma frequency is 4.59 eV in the ab plane and 4.15 along c, with a root mean square of 4.45. On their own k-mesh, these sums have 0.61 states per eV and atom at the Fermi level.", "The resistivity times λ is 11.3 × 10⁻¹⁶ Ω m² in the ab plane and 13.7 along c, with a harmonic mean of 12.0."]}, "run_times": {"this_property": ["r²SCAN single point with band energies, 2 runs (8 atoms, 392 k-points): 14 s (bands at 58 k-points) and 21 s (bands at 144 k-points) on 4 vCPUs (AMD EPYC).", "r²SCAN single point with band energies, 5 runs (8 atoms, 392 k-points): from 11 s (bands at 396 k-points) to 19 s (bands at 1,030 k-points) on 16 vCPUs (AMD EPYC), summing to 69 s.", "BoltzTraP2, band interpolation and Boltzmann transport, 4 runs (8 atoms, 5 bands): from 6 s (58 irreducible k-points) to 10 s (1,030 irreducible k-points) on 4 vCPUs (Intel Xeon), summing to 29 s.", "Together these used 23 vCPU-minutes."]}}